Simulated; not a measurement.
{"formula": "CaIrIn6", "space_group": "P4/mmm", "property": "electric field gradients and quadrupole couplings", "method": {"name": "r²SCAN", "program": "dft", "known_error": "These runs use's own PAW data, which differ from the ground state's."}, "notes": ["The gradients are for atoms at rest. Vzz is the tensor's principal value of largest size. A coupling is the size of eQVzz/h, for the isotope's tabulated quadrupole moment Q (Stone, IAEA, INDC(NDS)-0833, 2021). A site's number counts its element's sites in the structure's order.", "Spin–orbit coupling is left out, which can move the gradients at and beside Ir and In. In our tests it moved some heavy elements' by next to nothing, and Bi's in Bi₂Se₃ by over half.", "At Ca, In1 and In2, a coarser mesh of k-points may change the gradient by up to a quarter, or by 0.04 × 10²¹ V/m² where it is small."], "caution": "Some of these results are doubtful; see the notes after them.", "structure": {"cell": {"a": 4.544, "c": 9.731}, "sites": [["Ca", "1a", 0, 0, 0], ["Ir", "1b", 0, 0, 0.5], ["In", "2h", 0.5, 0.5, 0.1417], ["In", "4i", 0, 0.5, 0.3409]], "relaxed_in": "r²SCAN", "starting_structure": "a guess, made by putting other elements into a known structure and scaling its cell"}, "values": {"sites": {"Ca": {"Vzz_1e21_V_per_m2": 1.99, "asymmetry": 0.0, "isotope": "43Ca", "quadrupole_coupling_size_MHz": 1.96, "highest_NQR_line_MHz": 0.421}, "Ir": {"Vzz_1e21_V_per_m2": -1.54, "asymmetry": 0.0, "Vzz_axis": "along c", "isotope": "191Ir", "quadrupole_coupling_size_MHz": 30.4, "highest_NQR_line_MHz": 15.2}, "In1": {"Vzz_1e21_V_per_m2": -3.43, "asymmetry": 0.0, "isotope": "115In", "quadrupole_coupling_size_MHz": 64.0, "highest_NQR_line_MHz": 10.7}, "In2": {"Vzz_1e21_V_per_m2": 12.2, "asymmetry": 0.69, "isotope": "115In", "quadrupole_coupling_size_MHz": 227, "highest_NQR_line_MHz": 36.4}}}, "ground_state": {"method": "r²SCAN", "program": "dft", "energy_above_hull_meV_per_atom": 53, "magnetic_order": "none"}, "notes_on_the_results": {"notes": ["At Ir, a coarser mesh of k-points changes the gradient by 20%.", "By Löwdin's projections in the DFT code, Ir's d orbitals hold 8.30 electrons, and dxy + dx²−y² − (dxz + dyz)/2 − dz² is +0.01, with z along the axis of Vzz. These counts move charge from anions to cations, so they compare only between sites with like neighbours, and to about 0.03 electron. A positive imbalance makes Vzz more positive, but uneven p orbitals, which aren't counted, often outweigh it.", "The gradient at Ir is less sure than the known error says."]}, "run_times": {"this_property": ["r²SCAN single point with electric field gradients (8 atoms, 1,960 k-points): 34 s on 4 vCPUs (Intel Xeon).", "r²SCAN single point with electric field gradients on a coarser k-mesh as a check (8 atoms, 968 k-points): 53 s on 4 vCPUs (Intel Xeon).", "r²SCAN single point (8 atoms, 432 k-points): 19 s on 4 vCPUs (AMD EPYC).", "Together these used 7.1 vCPU-minutes."]}}